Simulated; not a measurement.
{"formula": "Ti4Ta2Ge3C3", "space_group": "C2/c", "property": "electric field gradients and quadrupole couplings", "method": {"name": "r²SCAN", "program": "dft", "known_error": "In our tests on 74 crystals, 83 quadrupole couplings of various elements lay typically 10% from the measured ones, and within 25% four times in five, though small ones can be far off."}, "notes": ["The gradients are for atoms at rest. Vzz is the tensor's principal value of largest size. A coupling is the size of eQVzz/h, for the isotope's tabulated quadrupole moment Q (Stone, IAEA, INDC(NDS)-0833, 2021). A site's number counts its element's sites in the structure's order.", "Spin–orbit coupling is left out, which can move the gradients at and beside Ta. In our tests it moved some heavy elements' by next to nothing, and Bi's in Bi₂Se₃ by over half."], "caution": "Some of these results are doubtful; see the notes after them.", "structure": {"cell": {"a": 9.328, "b": 5.385, "c": 13.284, "beta": 103.54}, "sites": [["Ti", "8f", 0.1135, 0.0809, 0.0907], ["Ti", "8f", 0.2186, 0.0847, 0.4093], ["Ta", "8f", 0.0538, 0.4154, 0.9078], ["Ge", "4e", 0, 0.9275, 0.25], ["Ge", "8f", 0.172, 0.4112, 0.2497], ["C", "4c", 0.25, 0.25, 0], ["C", "8f", 0.0837, 0.2489, 0.5]], "relaxed_in": "r²SCAN", "starting_structure": "a calculated one from the Open Quantum Materials Database"}, "values": {"sites": {"Ti1": {"Vzz_1e21_V_per_m2": 0.64, "asymmetry": 0.65, "Vzz_axis": "at 57° to its shortest bond (to C)", "isotope": "49Ti", "quadrupole_coupling_size_MHz": 3.85, "highest_NQR_line_MHz": 0.788}, "Ti2": {"Vzz_1e21_V_per_m2": 0.63, "asymmetry": 0.65, "Vzz_axis": "at 57° to its shortest bond (to C)", "isotope": "49Ti", "quadrupole_coupling_size_MHz": 3.78, "highest_NQR_line_MHz": 0.774}, "Ta": {"Vzz_1e21_V_per_m2": 5.61, "asymmetry": 0.31, "isotope": "181Ta", "quadrupole_coupling_size_MHz": 430, "highest_NQR_line_MHz": 91.2}, "Ge1": {"Vzz_1e21_V_per_m2": -18.7, "asymmetry": 0.13, "isotope": "73Ge", "quadrupole_coupling_size_MHz": 88.7, "highest_NQR_line_MHz": 14.8}, "Ge2": {"Vzz_1e21_V_per_m2": -18.9, "asymmetry": 0.13, "isotope": "73Ge", "quadrupole_coupling_size_MHz": 89.7, "highest_NQR_line_MHz": 14.9}, "C1": {"Vzz_1e21_V_per_m2": -0.43, "asymmetry": 0.5}, "C2": {"Vzz_1e21_V_per_m2": 0.23, "asymmetry": 0.23}}}, "ground_state": {"method": "r²SCAN", "program": "dft", "energy_above_hull_meV_per_atom": 0, "magnetic_order": "none"}, "notes_on_the_results": {"notes": ["At Ta, Ge1, Ge2, C1 and C2, a coarser mesh of k-points may change the gradient by up to a quarter, or by 0.04 × 10²¹ V/m² where it is small."]}, "run_times": {"this_property": ["r²SCAN single point with electric field gradients, 2 runs (24 atoms): 26 s (300 k-points) and 44 s (576 k-points) on 16 vCPUs (AMD EPYC)."]}}